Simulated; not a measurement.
{"formula": "Ca2YGaO", "space_group": "P4/mmm", "property": "Bader charges", "method": {"name": "r²SCAN, with Bader's analysis of the density", "program": "our DFT code", "known_error": "In our tests on over 100 crystals, our DFT code's and VASP's mean charges of an element differed by 0.01 e in the median, and by about 0.3 e at most, in perchlorates, where our DFT code's match a calculation with all the electrons."}, "notes": ["A Bader charge is not an oxidation state: in a salt it's usually smaller, and in an alloy it also counts how the atoms share the space.", "Our own script averages the atoms' charges, and gives any maximum of the density on a bond between two like atoms of a non-metal or metalloid to those atoms.", "Electrons between the atoms, as in an electride, count as an atom's unless the density has a maximum there."], "caution": "The crystal's structure or ground state is in some doubt; see the notes after the results.", "values": {"mean_charges_e": {"Ca": 1.29, "Y": 1.51, "Ga": -2.54, "O": -1.56}, "mean_basin_volumes_Å3": {"Ca": 14.2, "Y": 18.6, "Ga": 44.1, "O": 14.3}}, "structure": {"cell": {"a": 4.687, "c": 4.797}, "sites": [["Ca", "2e", 0, 0.5, 0.5], ["Y", "1a", 0, 0, 0], ["Ga", "1c", 0.5, 0.5, 0], ["O", "1b", 0, 0, 0.5]], "relaxed_in": "r²SCAN", "starting_structure": "a calculated one from the Alexandria database"}, "ground_state": {"method": "r²SCAN", "program": "our DFT code", "energy_above_hull_meV_per_atom": 32, "magnetic_order": "none"}, "notes_on_the_results": {"notes": ["The remaining notes are on the crystal's structure and ground state.", "The ground state's bands, in r²SCAN, touch or overlap only slightly, and that functional can close a real gap."]}, "run_times": {"this_property": ["Our DFT code, r²SCAN single point with Bader charges (5 atoms, 864 k-points): 11 s on 4 vCPUs (AMD EPYC)."]}}